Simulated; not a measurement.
{"formula": "C10H11N3O4", "space_group": "P-1", "property": "effective masses", "method": {"name": "r²SCAN+rVV10 without spin–orbit coupling or phonons, as the bare bands' conductivity masses, averaged over each edge's carriers at 300 K", "program": "The DFT code and BoltzTraP2 26.3.1"}, "notes": ["A carrier's mass is the harmonic mean over directions.", "The distance to the next band is the least at one k-point, among the states within 0.1 eV of the edge.", "A density-of-states mass gives the effective density of states at 300 K, and can lie under the conductivity mass where a band isn't parabolic.", "Values are capped at 50 mₑ. A heavier mass is only rough, and the interpolation's noise can make it far too light.", "Coordinates of k are in the reciprocal axes of the conventional cell.", "The remaining notes are on the crystal's structure and ground state.", "In a crystal of molecules, the gap in r²SCAN+rVV10 was typically 35 to 45% narrower than by G₀W₀ in our tests."], "values": {"electron_mass_mₑ": 13, "electron_masses_by_direction_mₑ": {"at 2° from a": 5.6, "at 9° from the normal to the ac plane": 23, "at 11° from the normal to the ab plane": "over 50"}, "electron_density_of_states_mass_mₑ": 10, "effective_density_of_conduction_states_at_300_K_per_cm3": 8e+20, "conduction_bottom_at": "zone-boundary point k = (0.5, 0, 0)", "distance_to_the_next_conduction_band_eV": 0.0, "hole_mass_mₑ": 13, "hole_masses_by_direction_mₑ": {"at 3° from the normal to the ac plane": 6.1, "along a": 14, "normal to the ab plane": "over 50"}, "hole_density_of_states_mass_mₑ": 9.8, "effective_density_of_valence_states_at_300_K_per_cm3": 7.7e+20, "valence_top_at": "near k = (0.14, 0, −0.42)", "distance_to_the_next_valence_band_eV": 0.11}, "structure": {"cell": {"a": 4.796, "b": 8.549, "c": 12.202, "alpha": 86.45, "beta": 82.05, "gamma": 82.39}, "sites": [["C", "2i", 0.0542, 0.4734, 0.2525], ["C", "2i", 0.0557, 0.665, 0.5631], ["C", "2i", 0.066, 0.4313, 0.8415], ["C", "2i", 0.1221, 0.0064, 0.1451], ["C", "2i", 0.1317, 0.8936, 0.8343], ["C", "2i", 0.1668, 0.5465, 0.6481], ["C", "2i", 0.1981, 0.8957, 0.2269], ["C", "2i", 0.2054, 0.023, 0.6553], ["C", "2i", 0.2379, 0.7778, 0.9198], ["C", "2i", 0.2999, 0.9096, 0.7326], ["H", "2i", 0.1492, 0.358, 0.2219], ["H", "2i", 0.1708, 0.2748, 0.0149], ["H", "2i", 0.1442, 0.7518, 0.4153], ["H", "2i", 0.2314, 0.5276, 0.2748], ["H", "2i", 0.2469, 0.4354, 0.6084], ["H", "2i", 0.2583, 0.013, 0.0669], ["H", "2i", 0.342, 0.6063, 0.0835], ["H", "2i", 0.3266, 0.0402, 0.5745], ["H", "2i", 0.3546, 0.5891, 0.6717], ["H", "2i", 0.3926, 0.8146, 0.2139], ["H", "2i", 0.5, 0.8357, 0.7126], ["O", "2i", 0.1657, 0.2461, 0.4201], ["O", "2i", 0.2266, 0.6649, 0.4685], ["O", "2i", 0.3221, 0.4006, 0.8485], ["O", "2i", 0.4946, 0.7438, 0.926], ["N", "2i", 0.0377, 0.8811, 0.3247], ["N", "2i", 0.041, 0.7163, 0.9927], ["N", "2i", 0.1296, 0.6176, 0.0776]], "relaxed_in": "r²SCAN+rVV10", "starting_structure": "a measured one from the Crystallography Open Database"}, "ground_state": {"method": "r²SCAN+rVV10", "program": "dft", "energy_above_hull_meV_per_atom": 210, "magnetic_order": "none"}, "notes_on_the_results": {"notes": ["Electrons, whose edge lies at the zone-boundary point k = (0.5, 0, 0): 5.58 mₑ at 2° from a, 23.0 at 9° from the normal to the ac plane and 110 at 11° from the normal to the ab plane, with a harmonic mean of 13.0. Their density-of-states mass, with all bands and valleys, is 10.0 mₑ. At the edge's own wavevector, the next band lies 0.09 eV higher. Among the states within 0.1 eV of the edge, that vertical distance falls to zero.", "Holes, whose edge lies at a point near k = (0.14, 0, −0.42): 6.10 mₑ at 3° from the normal to the ac plane, 14.1 along a and 320 normal to the ab plane, with a harmonic mean of 12.6. Their density-of-states mass, with all bands and valleys, is 9.79 mₑ. At the edge's own wavevector, the next band lies 0.29 eV lower. Among the states within 0.1 eV of the edge, that vertical distance falls to about 0.11 eV.", "The remaining notes are on the crystal's structure and ground state.", "Its volume ends 6% smaller than in the measured structure from which it began. The calculation leaves out thermal and zero-point expansion."], "on_the_method": {"known_error": "We have no test on crystals of molecules or on bands as narrow as its electrons' and holes', whose masses depend strongly on the functional, and whose real carriers often hop as small polarons."}}, "run_times": {"this_property": ["r²SCAN+rVV10 single point with band energies, 5 runs (56 atoms, 20 k-points): from 9 s (bands at 2 k-points) to 47 s (bands at 320 k-points) on 16 vCPUs (AMD EPYC), summing to 2.5 min.", "BoltzTraP2, band interpolation and Boltzmann transport (56 atoms, 6 bands, 233 irreducible k-points): 4 s on 4 vCPUs (AMD EPYC).", "Together these used 39 vCPU-minutes."]}}